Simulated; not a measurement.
{"formula": "NdYb3S6", "space_group": "P2_1/m", "property": "a calculation that gave no result", "of": {"calculation": "harmonic phonons", "settings": {"functional": "r2SCAN", "listed": true}}, "method": {"name": "harmonic phonons, for the crystal as relaxed in r²SCAN+rVV10", "program": "our DFT code"}, "notes": ["The remaining notes are on the crystal's structure and ground state.", "Nd is calculated as trivalent, with its 4f electrons held in the core, so their moment and levels are left out. Its PAW file is pslibrary's, regenerated with an added f projector that was set by agreement with VASP.", "r²SCAN binds trivalent Yb too weakly, by about 0.6 eV for each Yb atom beyond its usual error, and divalent YbCl₂ by 0.4, in our tests against measurement. It also puts Yb's filled 4f levels too high, which narrows the gap of a compound of divalent Yb or closes it.", "r²SCAN+rVV10 can give a metal moments that are too large, or that the real one lacks, and can choose the wrong order."], "caution": "The crystal's structure or ground state is in some doubt; see the notes after the results.", "structure": {"cell": {"a": 11.199, "b": 3.951, "c": 10.828, "beta": 108.45}, "sites": [["Nd", "2e", 0.1985, 0.25, 0.0526], ["Yb", "2e", 0.0015, 0.25, 0.685], ["Yb", "2e", 0.3339, 0.25, 0.4457], ["Yb", "2e", 0.5854, 0.25, 0.1615], ["S", "2e", 0.1079, 0.25, 0.4752], ["S", "2e", 0.2528, 0.25, 0.8025], ["S", "2e", 0.5544, 0.25, 0.393], ["S", "2e", 0.595, 0.25, 0.9173], ["S", "2e", 0.7704, 0.25, 0.7326], ["S", "2e", 0.9607, 0.25, 0.1158]], "relaxed_in": "r²SCAN+rVV10", "starting_structure": "a calculated one from the Materials Project"}, "ground_state": {"method": "r²SCAN+rVV10", "program": "our DFT code", "energy_above_hull_meV_per_atom": 53, "magnetic_order_without_the_4f_moments_of_Nd": "antiferromagnetic"}, "notes_on_the_results": {"notes": ["The spectrum isn't settled, since with the k-points and the smearing of the runs for the forces, and no atom moved, a moment ended 1.5 μB from its value in the relaxed crystal.", "The remaining notes are on the crystal's structure and ground state.", "The crystal's relaxation moved far from the starting structure.", "With an open 4f shell on Yb, the crystal may really have a gap: in our tests r²SCAN left none in NaYbS₂, to which HSE06 gave 2.2 eV."]}, "run_times": {"this_calculation": ["Our DFT code, r²SCAN+rVV10 single point (20 atoms, 128 k-points, spin-polarised): 64 min on 16 vCPUs (Intel Xeon)."]}}